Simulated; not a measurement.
{"formula": "Ca2Ir4AlGe3", "space_group": "P-4m2", "property": "orbital make-up of the electronic states", "method": {"name": "r²SCAN, with Löwdin's projections of the states", "program": "our DFT code", "known_error": "In our tests on 61 crystals, our DFT code and VASP agreed within 0.05 eV on a centre and 1 point on a share nine times in ten, but another choice of orbitals often changes a share by 10 to 60% of itself, and typically moves a centre by 0.1 eV, or by 0.3 for an early metal's d and 0.7 for a metal's p."}, "notes": ["Our DFT code projects the states on free atoms' orbitals, made orthogonal by Löwdin's method, and our own script averages over energy, so counts and shares are approximate.", "A shell's centre is the mean energy of the middle 80% of its filled states, over all its element's atoms, and its marks are the means around their 10% and 90% points. Its count includes its share of the bonds, so a formally empty shell has one too.", "Energies are from the Fermi level, and states are counted down to −12 eV, or −17 for Al 3p, Ge 4s and Ge 4p. A shell may have gaps between its marks, so its centre is a mean and needn't be a level. Weight in a distant band can pull a mark far out, and the centre too.", "Densities of states are of both spins, and are converged to about 5%, except beside narrow peaks and in dips. Those at the Fermi level are averaged over about 0.1 eV, so beside a steep edge they take in its tail.", "The rest of the states lies in shells that aren't named, such as most elements' outer s, or in no orbital, as between the atoms. Most metals' empty p shells aren't projected on, so their neighbours' counts and shares take in part of that weight.", "The empty d shell of Ca is projected on for the shares, and not for the counts.", "The d shell of Ca is wide enough to take in part of the neighbours' states, so its weight at the Fermi level can be too high.", "These states are calculated without spin–orbit coupling, which would split Ir 5d."], "values": {"filled_shells": {"Ir 5d": {"electrons_per_atom": 8.3, "centre_eV": -3.0, "lower_mark_eV": -5.3, "upper_mark_eV": -1.3}, "Al 3p": {"electrons_per_atom": 2.1, "centre_eV": -4.1, "lower_mark_eV": -9.3, "upper_mark_eV": -0.7}, "Ge 4s": {"electrons_per_atom": 1.4, "centre_eV": -9.65, "lower_mark_eV": -11.0, "upper_mark_eV": -3.9}, "Ge 4p": {"electrons_per_atom": 3.0, "centre_eV": -4.2, "lower_mark_eV": -6.4, "upper_mark_eV": -1.1}}, "states_at_the_fermi_level_per_eV_per_atom": 0.38, "mean_states_per_eV_per_atom_in_ranges_from_the_fermi_level": {"−1.5 to 0 eV": 0.44, "−0.3 to 0 eV": 0.37, "0 to 0.3 eV": 0.4, "0 to 1.5 eV": 0.4}, "shares_at_the_fermi_level_percent": {"Ir 5d": 39, "Ge 4p": 22, "Ca 3d": 14, "Al 3p": 9, "Ge 4s": 5, "the rest": 13}, "states_at_the_fermi_level_per_eV_per_atom_of_its_element": {"Ca 3d": 0.26, "Ir 5d": 0.37, "Al 3p": 0.33, "Ge 4s": 0.058, "Ge 4p": 0.27}}, "structure": {"cell": {"a": 4.144, "c": 10.407}, "sites": [["Ca", "2g", 0, 0.5, 0.2454], ["Ir", "1a", 0, 0, 0], ["Ir", "1b", 0.5, 0.5, 0], ["Ir", "2g", 0, 0.5, 0.6337], ["Al", "1c", 0.5, 0.5, 0.5], ["Ge", "1d", 0, 0, 0.5], ["Ge", "2g", 0, 0.5, 0.8716]], "relaxed_in": "r²SCAN", "starting_structure": "a calculated one from the Alexandria database"}, "ground_state": {"method": "r²SCAN", "program": "our DFT code", "energy_above_hull_meV_per_atom": 37, "magnetic_order": "none"}, "notes_on_the_results": {"notes": ["Within 1.5 eV of the Fermi level the density of states, per eV and atom and averaged over about 0.1 eV, is highest (0.88) at the lower end of that range. Within 1.5 eV of the Fermi level it is lowest (0.30) at +1.05 eV."]}, "run_times": {"this_property": ["Our DFT code, r²SCAN single point with density of states, 2 runs (10 atoms, 324 k-points, 1,792-point k-mesh for the density of states): 19 to 52 s each on 16 vCPUs.", "Of these, the runs added for the analysis of the shells (methods run: r²SCAN) used 5.1 vCPU-minutes.", "Of these, the runs added for the analysis of the Fermi level (methods run: r²SCAN) used 14 vCPU-minutes.", "A calculation may also rest on runs that weren't added for it."]}}